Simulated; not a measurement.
{"formula": "Sc7Al3", "space_group": "Immm", "property": "relaxed structure and formation energy", "method": {"name": "r²SCAN", "program": "dft", "known_error": "On alloys and other crystals with few anions or none in our tests, it missed measured formation enthalpies by 0.05 eV per atom and volumes by 1.5% on average. Its competing phases and elements may have used one too. Put on one zero, their energies agreed within 0.13 meV per atom in nine of ten, but about one magnetic run in fifty ended in another state."}, "notes": ["A learned potential took the relaxation's first steps, and DFT finished it. No distortion of lower symmetry was looked for, except any that an order of spins or orbitals brings, so the crystal may be unstable against one.", "The hull is built from a list of measured and predicted phases of these elements, in the same method. Most of those were relaxed by a learned potential and then loosely by DFT, which in a few left the potential's cell as it was.", "In our tests the cohesive energies of 22 transition metals missed by 0.4 eV per atom on average, and a compound carries its elements' errors in proportion.", "The states at the Fermi level are averaged over about 0.1 eV.", "A label such as Sc1 counts that element's sites, in the structure's order.", "The formation energy is relative to hcp Sc (ferromagnetic in r²SCAN, unlike the real metal; the moments lower it by about 40 meV per atom) and fcc Al.", "Our list of phases has no other structure of this formula, so none was compared."], "caution": "Some of these results are doubtful; see the notes after them.", "values": {"formation_energy_eV_per_atom": -0.327, "energy_above_hull_meV_per_atom": 16, "cohesive_energy_eV_per_atom": 4.22, "band_gap_eV": 0.0, "states_at_fermi_level_per_eV_per_atom": 0.83, "unenhanced_sommerfeld_coefficient_mJ_per_K2_per_mol_of_atoms": 1.96, "density_g_per_cm3": 3.04, "volume_Å3_per_atom": 21.59, "magnetic_order": "ferromagnetic", "kind_of_order_is_decided_in_this_method": false, "net_moment_μB_per_formula_unit": 3.02, "dimensions_of_bonding": 3, "is_polar": false, "nearest_neighbours_Å": {"Sc–Al": 2.8, "Sc–Sc": 3.06}, "neighbours": {"Sc1": "4 Al (2 at 2.91 and 2 at 3.10 Å) and 8 Sc at 3.27 Å [cuboctahedron]", "Sc2": "5 Al (2 at 2.80, 1 at 2.94 and 2 at 3.10 Å) and 6 Sc (4 at 3.12 and 2 at 3.19 Å)", "Sc3": "8 Sc at 3.06 to 3.27 Å and 5 Al (2 at 3.13, 1 at 3.20 and 2 at 3.25 Å)", "Al1": "12 Sc (2 at 2.94, 2 at 3.10 and 8 at 3.25 Å) [cuboctahedron]", "Al2": "11 Sc at 2.80 to 3.20 Å"}, "lowest_mixture_of_other_formulas": [{"formula": "Sc2Al", "space_group": "P6_3/mmc", "share_of_atoms": 0.6, "formation_energy_eV_per_atom": -0.376, "structure_is_from": "the Materials Project"}, {"formula": "Sc3Al", "space_group": "P6_3/mmc", "share_of_atoms": 0.4, "formation_energy_eV_per_atom": -0.295, "structure_is_from": "the Materials Project"}], "energy_above_that_mixture_meV_per_atom": 16}, "structure": {"cell": {"a": 4.748, "b": 6.2, "c": 14.668}, "sites": [["Sc", "2a", 0, 0, 0], ["Sc", "4j", 0.5, 0, 0.2994], ["Sc", "8l", 0, 0.2466, 0.3901], ["Al", "2d", 0.5, 0, 0.5], ["Al", "4i", 0, 0, 0.1985]], "relaxed_in": "r²SCAN", "before_relaxation": {"source": "a calculated one from the Alexandria database", "space_group": "Immm", "cell": {"a": 4.725, "b": 6.198, "c": 14.696}, "sites": [["Sc", "2a", 0, 0, 0], ["Sc", "4j", 0.5, 0, 0.3011], ["Sc", "8l", 0, 0.2517, 0.3878], ["Al", "2d", 0.5, 0, 0.5], ["Al", "4i", 0, 0, 0.1981]]}}, "notes_on_the_results": {"notes": ["The relaxed crystal is itself among the listed phases, one from Alexandria.", "The magnetic order is undecided, since the lowest states are too close to rank with confidence. DFT often gives a metal weak moments that the real one lacks, so this one's may not be real."]}, "run_times": {"relaxation_and_ground_state": ["The learned potential PET-MAD, first guess at the structure, which DFT may not use (10 atoms): 12 s on 4 vCPUs (AMD EPYC).", "r²SCAN single point, 2 runs (10 atoms): 13 s (240 k-points, light settings) and 15 s (48 k-points, spin-polarised) on 4 vCPUs (AMD EPYC).", "r²SCAN single point, 15 runs (spin-polarised): from 8 s (10 atoms, 240 k-points, light settings) to 46 s (20 atoms, 240 k-points) on 16 vCPUs (AMD EPYC), summing to 5.1 min.", "r²SCAN relaxation, 3 runs (spin-polarised): from 18 s (10 atoms, 200 k-points, 5 steps) to 62 s (20 atoms, 100 k-points, 4 steps) on 16 vCPUs (AMD EPYC), summing to 1.8 min.", "r²SCAN single point, 3 runs (spin-polarised, light settings): from 36 s (10 atoms, 240 k-points) to 91 s (20 atoms, 120 k-points) on 16 vCPUs (AMD EPYC), summing to 2.7 min.", "r²SCAN single point with band energies (10 atoms, 480 k-points, bands at 220 k-points, spin-polarised): 60 s on 16 vCPUs (Intel Xeon).", "Together these used 2.9 vCPU-hours."]}}